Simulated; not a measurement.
{"formula": "SrLa2Rh4As4", "space_group": "Pmmm", "property": "Bader charges", "method": {"name": "r²SCAN, with Bader's analysis of the density", "program": "our DFT code", "known_error": "In our tests on over 100 crystals, our DFT code's and VASP's mean charges of an element differed by 0.01 e in the median, and by about 0.3 e at most, in perchlorates, where our DFT code's match a calculation with all the electrons."}, "notes": ["Sites are numbered by element in the order of the structure's list, and are given only where an element's atoms differ by 0.05 e or more.", "A Bader charge is not an oxidation state: in a salt it's usually smaller, and in an alloy it also counts how the atoms share the space.", "Our own script averages the atoms' charges, and gives any maximum of the density on a bond between two like atoms of a non-metal or metalloid to those atoms.", "Electrons between the atoms, as in an electride, count as an atom's unless the density has a maximum there."], "values": {"mean_charges_e": {"Sr": 1.41, "La": 1.63, "Rh": -0.57, "As": -0.6}, "charges_of_unlike_sites_e": {"Rh1": -0.37, "Rh2": -0.36, "Rh3": -0.77, "As1": -0.43, "As2": -0.77}, "mean_basin_volumes_Å3": {"Sr": 17.9, "La": 20.7, "Rh": 20.4, "As": 21.1}}, "structure": {"cell": {"a": 4.197, "b": 4.226, "c": 12.718}, "sites": [["Sr", "1a", 0, 0, 0], ["La", "2r", 0, 0.5, 0.2977], ["Rh", "1c", 0, 0, 0.5], ["Rh", "1h", 0.5, 0.5, 0.5], ["Rh", "2s", 0.5, 0, 0.1961], ["As", "2s", 0.5, 0, 0.3851], ["As", "2t", 0.5, 0.5, 0.1055]], "relaxed_in": "r²SCAN", "starting_structure": "a calculated one, made by putting other elements into a structure from the Materials Project or the Crystallography Open Database and relaxing it with the learned potential PET-OMat"}, "ground_state": {"method": "r²SCAN", "program": "our DFT code", "energy_above_hull_meV_per_atom": 30, "magnetic_order": "none"}, "run_times": {"this_property": ["Our DFT code, r²SCAN single point with Bader charges (11 atoms, 378 k-points): 48 s on 4 vCPUs (AMD EPYC)."]}}